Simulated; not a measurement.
{"formula": "ZrFe4Pt", "space_group": "F-43m", "property": "magnetocrystalline anisotropy and orbital moments", "method": {"name": "r²SCAN with spin–orbit coupling, by second variation with a local stand-in for r²SCAN's exchange–correlation kernel in the spins' response", "program": "dft", "known_error": "We haven't tested its orbital moments against measurements."}, "notes": ["Orbital moments are means over a site's atoms, within atomic spheres, in second variation, and positive where parallel to the atom's spin.", "The finest k-mesh has 512 points, with 57 empty bands and a smearing of 0.1 eV.", "The remaining notes are on the crystal's structure and ground state.", "r²SCAN puts the magnetic metals Cr, Fe and Co too low in energy beside many of their compounds, so one that has been made can seem unstable, most of all where that element is among its competing phases.", "r²SCAN can give a metal moments that are too large, or that the real one lacks, and can choose the wrong order."], "values": {"anisotropy_constant_MJ_per_m3": null, "spin_magnetisation_T": 1.38, "orbital_moments_μB": {"spins along a": {"Zr": -0.03, "Fe": 0.056, "Pt": 0.117}}}, "structure": {"cell": {"a": 6.919}, "sites": [["Zr", "4a", 0, 0, 0], ["Fe", "16e", 0.6246, 0.6246, 0.6246], ["Pt", "4c", 0.25, 0.25, 0.25]], "relaxed_in": "r²SCAN", "starting_structure": "a calculated one from the Alexandria database"}, "ground_state": {"method": "r²SCAN", "program": "dft", "energy_above_hull_meV_per_atom": 116, "magnetic_order": "ferromagnetic"}, "notes_on_the_results": {"notes": ["Spin–orbit coupling is added to the collinear state by second variation. In r²SCAN the spin moments within atomic spheres are Zr −0.48, Fe 2.68, Pt 0.35 μB.", "The crystal and its order are cubic, so to second order in the coupling no direction is favoured. The fourth-order constant that is left isn't calculated. In a metal it is usually some hundredths of a MJ/m³, but can be much more where an atom has a large orbital moment."]}, "run_times": {"this_property": ["r²SCAN single point with force-theorem magnetic anisotropy (6 atoms, 8×8×8 k-mesh, spin-polarised): 36 s on 4 vCPUs (AMD EPYC)."]}}